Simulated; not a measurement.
{"formula": "RhAsSe", "space_group": "P2_13", "property": "spin–orbit splittings at the band edges", "method": {"name": "r²SCAN with spin–orbit coupling", "program": "dft", "known_error": "In our tests on 11 semiconductors with no atom heavier than tellurium, r²SCAN's split-off energies were typically 5% under the measured ones (in Carrier and Wei, arXiv:cond-mat/0403409), while its gaps are usually too narrow, and its spin splittings have had only one test against measurement (Sakano et al., arXiv:1205.3005)."}, "notes": ["The bands, and so the gap, were made self-consistent with spin–orbit coupling, with no atom moved.", "Coordinates of k are in the reciprocal axes of the conventional cell."], "values": {"r²SCAN_gap_without_the_coupling_eV": 1.08, "r²SCAN_gap_with_the_coupling_eV": 1.07, "valence_top_at": "near k = (0.4, 0, 0.37)", "conduction_bottom_at": "near k = (0.46, 0.46, 0.46)", "valence_spin_splitting_meV": 11, "conduction_spin_splitting_meV": 23}, "structure": {"cell": {"a": 5.969}, "sites": [["Rh", "4a", 0.005, 0.005, 0.005], ["As", "4a", 0.6182, 0.6182, 0.6182], ["Se", "4a", 0.3828, 0.3828, 0.3828]], "relaxed_in": "r²SCAN", "starting_structure": "a calculated one from the Materials Project"}, "ground_state": {"method": "r²SCAN", "program": "dft", "energy_above_hull_meV_per_atom": 10, "magnetic_order": "none"}, "notes_on_the_results": {"notes": ["Without the coupling, neither edge is a threefold level that lies clear of the other bands, so no split-off energy is given.", "Spins at the valence edge: the band's two branches lie 11 meV apart. The edge lies 0.172 Å⁻¹ from M, where time reversal makes them meet, and 283 meV higher than the band there. That is more than the splitting, so the edge has been moved by something else, and no linear coefficient describes it.", "Spins at the conduction edge: the band's two branches lie 23 meV apart. The edge lies 0.076 Å⁻¹ from R, where time reversal makes them meet, and 33 meV lower than the band there. That is more than the splitting, so the edge has been moved by something else, and no linear coefficient describes it.", "The remaining notes are on the crystal's structure and ground state.", "The crystal lies 10 meV per atom above another structure of this formula, one from Alexandria in space group Pca2_1.", "At its size, the gap in r²SCAN is typically 20 to 40% too narrow, by our tests, and can be under half the real one."]}, "run_times": {"this_property": ["r²SCAN+SOC single point with band energies (12 atoms, 54 k-points, with a search for the band edges over many further k-points): 39 s on 16 vCPUs (AMD EPYC)."]}}